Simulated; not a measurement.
{"formula": "GdAl2", "space_group": "Fd-3m", "property": "the elastic constants, and the bulk, shear and Young's moduli", "method": {"name": "small strains, starting from the crystal as relaxed in vdW-DF-cx", "program": "VASP 6.6.1", "run_in": "vdW-DF-cx", "as_run": ["VASP strained the relaxed crystal, in vdW-DF-cx."], "in_general": "The cell is strained slightly along each independent direction, its atoms are relaxed, and the elastic constants are read from the stresses, in the ground state's own method and magnetic order. The moduli are Hill's means for a dense polycrystal at 0 K. They say how a perfect crystal gives at first, and nothing of when it yields or breaks. Our DFT code, VASP or ABINIT gives the forces and stresses, and our own scripts fit the constants to them. Outside our DFT code they also relax the atoms, and they correct VASP's stress for its cutoff."}, "notes": ["VASP strained the relaxed crystal, in vdW-DF-cx."], "values": {"bulk_modulus_in_GPa": 79, "shear_modulus_in_GPa": 64, "Young's_modulus_in_GPa": 150}, "structure": {"origin_choice": 2, "cell": {"a": 7.858}, "sites": [["Gd", "8a", 0.125, 0.125, 0.125], ["Al", "16d", 0.5, 0.5, 0.5]], "relaxed_in": "vdW-DF-cx", "starting_structure": "a calculated one from the Materials Project"}, "notes_on_the_results": {"notes": ["Elastic constants in GPa (atoms relaxed under strains of about 2%): C₁₁ = 170, C₁₂ = 34.1, C₄₄ = 60.7.", "A polycrystal, by Hill's mean: bulk modulus 79.5 GPa, shear modulus 63.5 GPa, Young's modulus 150 GPa, Poisson's ratio 0.18."]}, "run_times": {"this_calculation": ["The learned potential PET-OMat, finite-difference Hessian to precondition DFT's relaxation, 3 runs (6 atoms): 1 to 7 s each on 4 vCPUs (Intel Xeon), summing to 14 s.", "VASP, vdW-DF-cx relaxation in a fixed cell for the elastic constants, 3 runs (6 atoms, 12×12×12 k-mesh, spin-polarised): from 2.8 min (1 step) to 13 min (2 steps) on 16 vCPUs (AMD EPYC), summing to 26 min.", "Together these used 6.9 vCPU-hours."]}}